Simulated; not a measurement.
{"formula": "BaMoO4", "space_group": "I4_1/a", "property": "a calculation that gave no result", "of": "the paramagnet's gap, local moments and mass enhancement, from its d electrons' repulsion", "method": {"name": "DFT+DMFT, starting from the crystal as relaxed in r²SCAN", "program": "Quantum ESPRESSO 7.5", "settings": {"double_counting": "following", "kelvin": 600, "anion_u": true}, "in_general": "Dynamical mean-field theory solves open d shells' density–density repulsion by quantum Monte Carlo, without magnetic order, spin–orbit coupling or correlations between atoms. It starts from DFT, with a fixed U lowering anions' p levels. U is from linear response (±0.5 eV), and J 70% of the atom's. Gaps are mostly within 1 eV of measurement (Fe₂O₃'s is nearly doubled), γ within about threefold. Some Mott insulators stay metallic. Its bands are r²SCAN's, or PBEsol's if that loop fails, lets a d count run away or loses a high spin. In our tests its gaps on r²SCAN's and PBEsol's bands differed by up to about 0.8 eV, either way. On r²SCAN's its γ was lower in 9 of 10 metals, typically by 15%, and so further below measurement in 8. On r²SCAN's bands over a third of the high-spin oxides of Mn, Fe and Co didn't settle, and so got no values. On PBEsol's, the fluoride MnF₂'s gap is 2 to 4 eV too narrow. Quantum ESPRESSO gives the bands and U. TRIQS gives the orbitals and lattice sums, and w2dynamics the Monte Carlo, which TRIQS repeats. Our own scripts run the loop, fit the self-energy, and derive gaps, masses and γ."}, "notes": ["Its times may leave out other runs that it had begun."], "structure": {"origin_choice": 2, "cell": {"a": 5.615, "c": 12.761}, "sites": [["Ba", "4a", 0, 0.25, 0.125], ["Mo", "4b", 0, 0.25, 0.625], ["O", "16f", 0.1209, 0.0177, 0.7025]], "relaxed_in": "r²SCAN", "starting_structure": "a measured one from the Crystallography Open Database"}, "notes_on_the_results": {"notes": ["In PBEsol without spin, the d shell of Mo has under 0.25 states in the nearest 1.5 eV of the filled bands or of the empty ones. That is this method's cut-off, so it finds no open shell to correlate."]}, "run_times": {"this_calculation": ["Quantum ESPRESSO, PBEsol ground state with its orbital projections (12 atoms): 20 s on 16 vCPUs (Intel Xeon)."]}}